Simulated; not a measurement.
{"formula": "SrLuCuS3", "space_group": "Cmcm", "property": "point defect", "of": {"defect": "Sm on Lu's site"}, "method": {"name": "r²SCAN supercell at one k-point, searched from several starting structures in PBEsol, corrected for its size, and set against HSE06's band edges, with the 4f electrons of Sm held in the core, as many as Sm³⁺ has", "program": "VASP 6.6.1, with our DFT code for the band edges and the permittivity, and pydefect 0.10.1 for the correction", "known_error": "This sort of defect wasn't checked systematically, but donors' levels deeper than 0.1 eV were 0.4 eV from measured ones on average, and anion vacancies' 0.6 eV; any level at which the 4f shell of Sm gains or loses an electron is missing, and so is any charge that needs one; formation energies were 0.5 eV off for Schottky and Frenkel pairs, nearly all in halides, and a like calculation of neutral oxygen vacancies was 0.8 eV off."}, "notes": ["Charges from +2 to −2 were calculated, in a supercell of 60 atoms whose images lie 10.0 Å apart. There, at one mean-value k-point, away from Γ, VASP relaxed 15 defect structures with PBEsol, and then, with r²SCAN, the best at each charge that the defect held. A relaxation stops, often at its first step in the second functional, once it is predicted to gain under 4 meV more in the first or 8 meV in the second, and that gain is counted. One that runs out of steps may have up to 50 meV left. The size correction (after Kumagai and Oba) uses a static permittivity of 11.7 to 17.7 by axis.", "The competing phases have Sm only as trivalent, so a real phase with another valence could raise the defect's least cost.", "The 4f electrons of Sm are held in the core, so any band edge, level or trapping that they would bring is left out.", "An electron that might trap itself beside it wasn't sought. Only the nearest neighbours are listed, so longer bonds may be left out.", "The remaining notes are on the crystal's structure and ground state.", "r²SCAN puts Cu's and Ag's filled d levels too high, so such a compound's gap is typically 0.6 to 1.1 eV too narrow, and can close."], "values": {"host_band_gap_eV": 2.27, "stable_charges": [0], "transition_levels": [], "formation_energy_with_fermi_level_at_valence_band_top_eV": {"0": 0.13}, "formation_energy_with_fermi_level_in_mid_gap_eV": 0.13, "growth_for_these_energies": {"favours_the_defect": "most", "chemical_potentials_from_elements_at_0_K_eV": {"Sm": -4.25, "Lu": -4.15}, "in_equilibrium_with": ["solid SrSmCuS₃"]}}, "structure": {"cell": {"a": 3.889, "b": 12.977, "c": 10.01}, "sites": [["Sr", "4c", 0, 0.2518, 0.25], ["Lu", "4a", 0, 0, 0], ["Cu", "4c", 0, 0.5283, 0.25], ["S", "4c", 0, 0.9256, 0.25], ["S", "8f", 0, 0.3653, 0.5648]], "relaxed_in": "r²SCAN", "starting_structure": "a measured one from the Crystallography Open Database"}, "ground_state": {"method": "r²SCAN", "program": "our DFT code", "energy_above_hull_meV_per_atom": 0, "magnetic_order": "none"}, "notes_on_the_results": {"notes": ["Aligned by the mean electrostatic potential, HSE06's valence-band top lies 0.62 eV below r²SCAN's, and its conduction-band bottom 0.09 eV above r²SCAN's, whose gap is 1.56 eV with the supercell's settings. Unless it is said below, a deep level stays put while those edges move, so its depth changes by that edge's shift.", "The defect is neutral at every Fermi level, with no level in the gap.", "At a charge of 0, it has 6 S at 2.74 to 2.78 Å and 4 Cu at 3.20 Å, where Lu had 6 S at 2.69 Å and 4 Cu at 3.19 Å.", "The remaining notes are on the crystal's structure and ground state.", "An estimate puts this formula's other structure higher. It rests on a stored DFT result in our DFT code's r²SCAN+rVV10, shifted by a fit to the scale of our DFT code's r²SCAN. Only the shift depends on a structure that a learned potential relaxed."]}, "run_times": {"this_property": ["Our DFT code, r²SCAN single point (12 atoms, 48 k-points): 11 s on 4 vCPUs (Intel Xeon).", "Our DFT code, HSE06 single point (12 atoms, 48 k-points): 44 s on 16 vCPUs (AMD EPYC).", "Our DFT code, r²SCAN single point with band energies (12 atoms, 96 k-points, bands at 4 k-points): 18 s on 4 vCPUs (Intel Xeon).", "Our DFT code, r²SCAN DFPT Γ-point phonons, permittivity and Born charges with their ground state (12 atoms, 81 k-points, further k-points of its own for the field's response): 51 s on 16 vCPUs (AMD EPYC).", "pydefect, finite-size charge corrections, 14 runs: 2 to 4 s each on 4 vCPUs (Intel Xeon), summing to 36 s.", "Its runs, timed or not, include those on the perfect crystal, and any on an element, but not those behind its hull of competing phases."]}}